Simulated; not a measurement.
{"formula": "NiCl2", "space_group": "R-3m", "property": "electronic permittivity and Born charges", "method": {"name": "HSE06 perturbation theory, with the ions held, on the structure from r²SCAN+U+rVV10 (U = 2.4 eV on Ni), in its magnetic order", "program": "dft", "known_error": "In our tests of HSE06 on 15 magnetic insulators, beside four in which it gave no value or didn't finish, the electronic permittivity was typically 6% from the measured one, and no crystal's mean error was much over 10%, except in two compounds of Eu, whose values were 20 and 51% too high, but no tested crystal was made of layers or chains."}, "notes": ["The indices and the reflectance, at normal incidence, hold well below the gap and above the vibrations, and the polarisability is by Clausius and Mossotti's relation. A single permittivity is a mean over directions, and the single index and the reflectance follow from the mean electronic permittivity. The principal indices are listed lowest first, and the birefringence is their spread.", "Tensors have x along a and y in the plane of a and b, and a Born tensor is that of the atom at its site's listed position, with a row for each direction of the field.", "The structure's stability wasn't tested in HSE06.", "The remaining notes are on the crystal's structure and ground state.", "In our tests on five chlorides and bromides, the gap in r²SCAN with a U was up to 1.5 eV too narrow.", "r²SCAN+U+rVV10 can choose the wrong magnetic order, or give one to a crystal that really has none."], "caution": "Some of these results are doubtful; see the notes after them.", "values": {"electronic_permittivity": 3.58, "refractive_index": 1.89, "principal_refractive_indices": [1.74, 1.965, 1.965], "birefringence": 0.225, "reflectance_below_the_gap": 0.095, "electronic_polarisability_Å3_per_formula_unit": 6.6, "electronic_permittivity_tensor": [[3.86, 0, 0], [0, 3.86, 0], [0, 0, 3.03]], "born_charges_e": [{"site": "Ni", "mean": 1.86, "tensor": [[2.23, 0, 0], [0, 2.23, 0], [0, 0, 1.13]]}, {"site": "Cl", "mean": -0.93, "tensor": [[-1.11, 0, 0], [0, -1.11, 0], [0, 0, -0.57]]}]}, "structure": {"cell": {"a": 3.467, "c": 17.229}, "sites": [["Ni", "3a", 0, 0, 0], ["Cl", "6c", 0, 0, 0.2562]], "relaxed_in": "r²SCAN+U+rVV10 (U = 2.4 eV on Ni)", "starting_structure": "a measured one from the Crystallography Open Database"}, "ground_state": {"method": "r²SCAN+U+rVV10", "program": "dft", "energy_above_hull_meV_per_atom": 0, "magnetic_order": "antiferromagnetic"}, "notes_on_the_results": {"notes": ["Those differ slightly, which adds to the error of any difference between the runs, and can by itself fail a check.", "The field's k-mesh was a little too coarse. So HSE06's response is corrected by half of the change that PBEsol+U shows from that mesh to a converged one, since HSE06's electronic permittivity changed by about that share in our tests. Uncorrected, the mean electronic permittivity is 3.56."]}, "run_times": {"this_property": ["HSE06 single point (6 atoms, 25 k-points, spin-polarised): 6 s on 16 vCPUs (AMD EPYC).", "HSE06 DFPT permittivity and Born charges with their ground state (6 atoms, 25 k-points, spin-polarised): 6.0 min on 16 vCPUs (AMD EPYC).", "PBEsol+U single point, 2 runs (6 atoms, spin-polarised): 5 s (100 k-points) and 8 s (432 k-points) on 4 vCPUs (AMD EPYC).", "PBEsol+U single point with band energies, 3 runs (6 atoms, 432 k-points, spin-polarised): from 9 s (bands at 37 k-points) to 14 s (bands at 61 k-points) on 4 vCPUs (AMD EPYC), summing to 34 s.", "PBEsol+U DFPT permittivity and Born charges with their ground state (6 atoms, 25 k-points, spin-polarised): 31 s on 4 vCPUs (AMD EPYC).", "PBEsol+U DFPT permittivity and Born charges with their ground state (6 atoms, 128 k-points, further k-points of its own for the field's response, spin-polarised): 30 s on 4 vCPUs (AMD EPYC).", "Together these used 1.8 vCPU-hours."]}}